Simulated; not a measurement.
{"formula": "NaTl2Sc3F12", "space_group": "R-3m", "property": "refractive index and optical absorption", "method": {"name": "r²SCAN by independent particles, moved to HSE06's gap, without excitons, local fields, phonons or spin–orbit coupling", "program": "dft", "known_error": "In our tests on 54 crystals with direct gaps over 1.2 eV, it missed the refractive index measured below the gap by 3% on average, while Abbe numbers were about a quarter too high, and absorption near the edge was often only half the measured."}, "notes": ["If p, d or f levels of Tl form a band edge, spin–orbit coupling mixes them, which can shrink the spread between polarisations.", "The onsets share the error of HSE06's gap. In our tests on ten halides of Tl or Pb, HSE06 without spin–orbit coupling missed the measured gap by 0.3 eV on average, either way.", "In our tests on five halides of Tl or Pb, HSE06's gap with the coupling was 0.4 to 1.0 eV narrower than the measured one.", "Coordinates of k are in the reciprocal axes of the conventional cell.", "The remaining notes are on the crystal's structure and ground state.", "The gap of a halide in r²SCAN is typically 25 to 35% too narrow, by our tests.", "With spin–orbit coupling a gap in r²SCAN is usually too narrow, so it needn't be nearer the real one than the gap without."], "caution": "Some of these results are doubtful; see the notes after them.", "structure": {"cell": {"a": 7.785, "c": 17.9}, "sites": [["Na", "3a", 0, 0, 0], ["Tl", "6c", 0, 0, 0.3584], ["Sc", "9d", 0.5, 0, 0.5], ["F", "18h", 0.123, 0.877, 0.165], ["F", "18h", 0.1651, 0.8349, 0.7227]], "relaxed_in": "r²SCAN", "starting_structure": "a calculated one from the Alexandria database"}, "values": {"refractive_index_at_long_wavelengths": 1.55, "electronic_permittivity": 2.42, "refractive_index_at_589_nm": 1.57, "refractive_index_at_589_nm_by_polarisation": {"across c": 1.56, "along c": 1.6}, "birefringence_at_long_wavelengths": 0.034, "birefringence_at_589_nm": 0.037, "abbe_number": 44, "onset_of_direct_absorption_at_1_per_μm_eV": 6.62, "onset_above_band_gap_eV": 0.1, "onset_of_direct_absorption_at_10_per_μm_eV": 6.83, "direct_absorption_at_589_nm_per_μm": 0, "efficiency_of_an_ideal_solar_cell_0.5_μm_thick_by_direct_absorption_percent": 0.0}, "ground_state": {"method": "r²SCAN", "program": "dft", "energy_above_hull_meV_per_atom": 47, "magnetic_order": "none"}, "notes_on_the_results": {"notes": ["Every transition is moved up by 0.79 eV, which makes the least direct gap 6.62 eV, as in HSE06. The band gap in HSE06 is 6.52 eV, and without phonons nothing is absorbed between the two.", "The transition across r²SCAN's least direct gap, at the zone-boundary point k = (0, 0, 1.5), is allowed: its Kane energy 2|p|²/m is 2.39 eV, as a mean over polarisations (0.00 across c and 7.2 along c).", "Some polarisation reaches 1 per μm at 6.62 eV, and at 6.79 eV all of them do, a spread of 0.17 eV. By axis, it is first reached at 6.79 eV across c and 6.62 eV along c.", "Up to 14 eV, the mean ε₂, smoothed by 0.1 eV, has 5 peaks, of which the lowest in energy and the most prominent are 2.7 at 7.5 eV, 3.9 at 8.7 eV, 2.5 at 9.8 eV and 2.3 at 11.9 eV.", "Spin–orbit coupling, which is left out, narrows the least direct gap by 0.22 eV, and may move the onsets by as much."]}, "run_times": {"this_property": ["HSE06 single point with band energies (18 atoms, 3×3×3 k-mesh, bands at 3 k-points): 21 s on 16 vCPUs (Intel Xeon).", "r²SCAN single point with independent-particle optics (18 atoms, 4×4×4 k-mesh, 159 bands, k·p interpolation between the k-points): 57 s on 4 vCPUs (Intel Xeon).", "r²SCAN single point with independent-particle optics (18 atoms, 4×4×4 k-mesh, 1 k-point for the optics, 57 empty bands): 27 s on 4 vCPUs (Intel Xeon).", "Together these used 11 vCPU-minutes."]}}